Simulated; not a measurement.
{"formula": "Gd4ON3", "space_group": "Cmmm", "property": "band gap", "method": {"name": "HSE06, without phonons or spin–orbit coupling", "program": "dft", "known_error": "In our tests HSE06 left no gap in two magnets that are measured to have one of about 1 eV or more."}, "notes": ["The calculation keeps the crystal's symmetry, so it could miss a gap that needs orbitals or charges to order, or atoms to pair.", "The remaining notes are on the crystal's structure and ground state.", "r²SCAN can choose the wrong magnetic order in a metal."], "structure": {"cell": {"a": 6.997, "b": 9.886, "c": 3.497}, "sites": [["Gd", "4g", 0.2445, 0, 0], ["Gd", "4j", 0, 0.2479, 0.5], ["O", "2c", 0.5, 0, 0.5], ["N", "2d", 0, 0, 0.5], ["N", "4e", 0.25, 0.25, 0]], "relaxed_in": "r²SCAN", "starting_structure": "a guess, made by putting other elements into another crystal's structure, and relaxing or resizing it with learned potentials"}, "values": {"band_gap_eV": 0.0}, "ground_state": {"method": "r²SCAN", "program": "dft", "energy_above_hull_meV_per_atom": 0, "band_gap_eV": 0.0, "magnetic_order": "antiferromagnetic"}, "run_times": {"this_property": ["HSE06 single point with band energies, 2 runs (16 atoms, 70 k-points, bands at 11 k-points, spin-polarised): 85 to 87 s each on 16 vCPUs.", "PBEsol+U single point, 2 runs (16 atoms, 18 k-points, spin-polarised): 13 to 16 s each on 4 vCPUs (Intel Xeon).", "PBEsol+U search for the lowest filling of the orbitals (16 atoms, 18 k-points, spin-polarised, light settings): 80 s on 4 vCPUs (Intel Xeon).", "Together these used 53 vCPU-minutes."]}}